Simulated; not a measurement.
{"formula": "K3VO(CO3)(O2)2", "space_group": "Cm", "property": "phonon spectrum", "method": {"name": "harmonic phonons by finite displacements in r²SCAN", "program": "The DFT code for the forces and phonopy 4.13 for the interpolation, with our own scripts for the force constants and sums", "known_error": "In our tests of r²SCAN on insulators without moments, the highest optical frequency at Γ, without any longitudinal shift, was typically 1.3% from the measured one (91 crystals) and the entropy at 298 K 1.2% (62), with nine in ten within about 6 and 4%, but one soft polar mode was 30% too low."}, "notes": ["The force constants are from frozen waves at 6 distinct wavevectors, on a superlattice that is at least 11 Å across.", "The LO–TO splitting is from Born charges and ε∞ found by perturbation theory with r²SCAN.", "The optical frequencies at Γ are without the shift of the longitudinal modes.", "The sums over the modes are given whether or not the crystal survives to each temperature, and leave out anharmonicity and thermal expansion.", "An instability between the calculated wavevectors could be missed, as could a weak one to a uniform strain.", "The Debye temperature is that of a Debye spectrum with the same mean frequency, and can lie far from the usual one, which rests on the sound waves.", "The dispersion's lines are in the reciprocal axes of the conventional cell, and run from Γ up to the wave that doubles the primitive cell. A point with * is interpolated, which is least sure for the lowest branches, and can make a real mode imaginary. At ζ = 0 the longitudinal modes have their shift for that direction.", "Wavevectors q are in the reciprocal axes of the conventional cell. After ≡ comes the shortest equivalent one.", "The remaining notes are on the crystal's structure and ground state.", "In a chromate or an alkali metal's vanadate, the gap in r²SCAN can be too wide, as four were by 15 to 23% in our tests."], "structure": {"cell": {"a": 8.876, "b": 9.232, "c": 5.583, "beta": 122.79}, "sites": [["K", "2a", 0, 0, 0], ["K", "4b", 0.0341, 0.2831, 0.5446], ["V", "2a", 0.4019, 0, 0.9065], ["C", "2a", 0.7416, 0, 0.2595], ["O", "2a", 0.2971, 0, 0.5618], ["O", "2a", 0.6432, 0, 0.3637], ["O", "2a", 0.6518, 0, 0.9786], ["O", "2a", 0.9099, 0, 0.4076], ["O", "4b", 0.2888, 0.1395, -0.0028], ["O", "4b", 0.4258, 0.2073, 0.9705]], "relaxed_in": "r²SCAN", "starting_structure": "a measured one from the Crystallography Open Database"}, "values": {"has_imaginary_modes": false, "highest_frequency_cm-1": 1628, "optical_frequencies_at_gamma_cm-1": [70, 78, 99, 100, 108, 118, 136, 137, 146, 156, 161, 166, 182, 191, 217, 228, 263, 297, 304, 306, 332, 337, 381, 449, 497, 607, 640, 688, 734, 846, 939, 939, 965, 1064, 1357, 1580], "highest_longitudinal_frequency_at_gamma_cm-1": 1628, "frequencies_at_zone_boundary_cm-1": {"q = (1, 0, 0) ≡ (0, 1, 0)": [47, 60, 72, 78, 90, 90, 94, 107, 127, 130, 135, 145, 150, 153, 178, 188, 198, 204, 240, 263, 296, 306, 310, 333, 337, 384, 446, 503, 623, 642, 688, 736, 846, 941, 947, 966, 1065, 1357, 1597], "q = (1/2, 1/2, 0)": [49, 59, 68, 73, 89, 90, 106, 112, 121, 123, 139, 149, 152, 159, 168, 190, 196, 218, 234, 261, 297, 304, 306, 330, 336, 391, 451, 500, 617, 645, 688, 738, 846, 940, 947, 970, 1065, 1359, 1609], "q = (1, 0, 1/2)": [54, 62, 73, 86, 86, 96, 98, 111, 118, 119, 131, 135, 155, 171, 175, 186, 206, 224, 230, 256, 290, 304, 304, 328, 345, 390, 446, 499, 612, 650, 690, 734, 846, 941, 951, 968, 1064, 1374, 1593], "q = (1/2, 1/2, 1/2)": [54, 62, 72, 82, 89, 101, 102, 103, 117, 133, 136, 149, 158, 161, 171, 181, 204, 212, 239, 262, 294, 304, 308, 331, 345, 381, 449, 498, 612, 644, 691, 734, 846, 942, 955, 967, 1065, 1379, 1579], "q = (0, 0, 1/2)": [60, 69, 75, 86, 87, 90, 100, 114, 116, 124, 129, 153, 156, 162, 177, 182, 207, 217, 240, 258, 296, 305, 310, 325, 341, 389, 448, 500, 610, 642, 690, 734, 846, 941, 958, 973, 1065, 1388, 1581]}, "dispersion_cm-1": {"(ζ, 0, 0)": {"ζ = 0": [0, 0, 0, 70, 82, 99, 107, 118, 133, 136, 141, 146, 156, 166, 178, 182, 193, 218, 228, 263, 297, 306, 306, 333, 337, 394, 449, 498, 607, 648, 688, 741, 846, 939, 942, 972, 1066, 1360, 1627], "ζ = 1/2*": [43, 50, 68, 72, 90, 97, 98, 109, 123, 134, 140, 142, 156, 162, 175, 183, 192, 220, 234, 260, 296, 305, 306, 332, 335, 393, 448, 500, 614, 645, 688, 739, 846, 943, 943, 970, 1066, 1359, 1616], "ζ = 1": [47, 60, 72, 78, 90, 90, 94, 107, 127, 130, 135, 145, 150, 153, 178, 188, 198, 204, 240, 263, 296, 306, 310, 333, 337, 384, 446, 503, 623, 642, 688, 736, 846, 941, 947, 966, 1065, 1357, 1597]}, "(0, ζ, 0)": {"ζ = 0": [0, 0, 0, 70, 78, 100, 105, 108, 118, 137, 142, 147, 156, 161, 166, 191, 213, 217, 236, 263, 298, 304, 306, 332, 338, 381, 454, 497, 634, 640, 688, 734, 848, 939, 955, 965, 1064, 1357, 1580], "ζ = 1/2*": [33, 44, 65, 79, 82, 95, 96, 112, 118, 123, 136, 149, 153, 161, 172, 194, 201, 210, 237, 263, 298, 305, 308, 333, 336, 382, 451, 501, 629, 641, 688, 735, 847, 939, 951, 966, 1065, 1357, 1588], "ζ = 1": [47, 60, 72, 78, 90, 90, 94, 107, 127, 130, 135, 145, 150, 153, 178, 188, 198, 204, 240, 263, 296, 306, 310, 333, 337, 384, 446, 503, 623, 642, 688, 736, 846, 941, 947, 966, 1065, 1357, 1597]}, "(0, 0, ζ)": {"ζ = 0": [0, 0, 0, 70, 78, 99, 106, 114, 118, 136, 144, 146, 160, 166, 182, 185, 196, 227, 228, 264, 297, 306, 309, 333, 337, 384, 449, 499, 607, 640, 689, 736, 846, 939, 955, 978, 1067, 1385, 1590], "ζ = 1/4*": [45, 46, 71, 80, 90, 91, 100, 107, 116, 135, 135, 147, 162, 163, 177, 180, 203, 221, 235, 260, 298, 304, 310, 329, 339, 387, 449, 500, 608, 641, 690, 734, 846, 940, 956, 976, 1066, 1386, 1586], "ζ = 1/2": [60, 69, 75, 86, 87, 90, 100, 114, 116, 124, 129, 153, 156, 162, 177, 182, 207, 217, 240, 258, 296, 305, 310, 325, 341, 389, 448, 500, 610, 642, 690, 734, 846, 941, 958, 973, 1065, 1388, 1581]}}, "density_of_states": {"bin_width_cm-1": 100, "percent_of_modes": [16, 25, 12, 13, 4, 1, 8, 3, 3, 8, 3, 0, 0, 3, 0, 2, 1]}, "mean_frequency_cm-1": 413, "mean_frequency_by_element_cm-1": {"K": 126, "V": 398, "C": 1000, "O": 449}, "debye_temperature_of_the_mean_frequency_K": 792, "widest_gap_cm-1": 290, "branch_groups": [{"branches": 19, "range_cm-1": [0, 241], "kinetic_energy_percent": {"K": 47, "O": 45}}, {"branches": 1, "range_cm-1": [256, 264], "kinetic_energy_percent": {"O": 91}}, {"branches": 3, "range_cm-1": [290, 310], "kinetic_energy_percent": {"O": 87}}, {"branches": 2, "range_cm-1": [325, 345], "kinetic_energy_percent": {"O": 91}}, {"branches": 1, "range_cm-1": [381, 394], "kinetic_energy_percent": {"O": 70, "V": 26}}, {"branches": 1, "range_cm-1": [446, 454], "kinetic_energy_percent": {"O": 95}}, {"branches": 1, "range_cm-1": [497, 503], "kinetic_energy_percent": {"O": 91}}, {"branches": 2, "range_cm-1": [607, 652], "kinetic_energy_percent": {"O": 59, "V": 40}}, {"branches": 1, "range_cm-1": [688, 691], "kinetic_energy_percent": {"O": 92}}, {"branches": 1, "range_cm-1": [733, 741], "kinetic_energy_percent": {"O": 92}}, {"branches": 1, "range_cm-1": [846, 848], "kinetic_energy_percent": {"C": 78, "O": 22}}, {"branches": 2, "range_cm-1": [939, 958], "kinetic_energy_percent": {"O": 91}}, {"branches": 1, "range_cm-1": [965, 978], "kinetic_energy_percent": {"O": 91}}, {"branches": 1, "range_cm-1": [1064, 1067], "kinetic_energy_percent": {"O": 97}}, {"branches": 1, "range_cm-1": [1357, 1388], "kinetic_energy_percent": {"C": 69, "O": 31}}, {"branches": 1, "range_cm-1": [1576, 1628], "kinetic_energy_percent": {"C": 72, "O": 28}}], "zero_point_energy_meV_per_atom": 76.8, "vibrational_free_energy_meV_per_atom": {"50 K": 76, "100 K": 74, "200 K": 61, "298 K": 41, "600 K": -56, "1000 K": -237}, "vibrational_entropy_J_per_K_mol_atoms": {"50 K": 2.5, "100 K": 7.7, "200 K": 16.5, "298 K": 23.2, "600 K": 37.3, "1000 K": 49.1}, "isochoric_heat_capacity_J_per_K_mol_atoms": {"50 K": 4.9, "100 K": 10.1, "200 K": 15.3, "298 K": 18.1, "600 K": 22.1, "1000 K": 23.7}, "isochoric_specific_heat_at_298_K_J_per_g_K": 0.764, "mean_on_site_force_constant_N_per_m": {"K": 42, "V": 715, "C": 899, "O": 301}, "rms_displacement_along_one_axis_at_298_K_Å": {"K": 0.145, "V": 0.11, "C": 0.116, "O": 0.141}, "rms_displacement_along_one_axis_at_0_K_Å": {"K": 0.064, "V": 0.044, "C": 0.057, "O": 0.069}, "rms_displacement_by_axis_at_298_K_Å": {"K": {"a": 0.164, "b": 0.134, "c": 0.136}, "V": {"a": 0.114, "b": 0.115, "c": 0.107}, "C": {"a": 0.113, "b": 0.119, "c": 0.118}, "O": {"a": 0.142, "b": 0.145, "c": 0.138}}}, "ground_state": {"method": "r²SCAN", "program": "dft", "energy_above_hull_meV_per_atom": 56, "magnetic_order": "none"}, "notes_on_the_results": {"notes": ["The zone's boundary is listed only where a wave doubles the cell. The softest mode there has 45% of its kinetic energy on O, 33% on K and 20% on V, and moves the atoms mostly along a. O moves furthest."]}, "run_times": {"this_property": ["r²SCAN single point, 47 runs (13 atoms, 96 k-points): 17 to 29 s each on 4 vCPUs (AMD EPYC), summing to 19 min.", "r²SCAN single point, 147 runs (26 atoms, 48 k-points): 8 to 30 s each on 16 vCPUs (AMD EPYC), summing to 37 min.", "r²SCAN DFPT permittivity and Born charges with their ground state (13 atoms, 75 k-points, further k-points of its own for the field's response): 13 s on 16 vCPUs (AMD EPYC).", "phonopy, phonon spectrum and thermal properties from given force constants (13 atoms): 4 s on 4 vCPUs (AMD EPYC).", "phonopy, phonon density of states from given force constants (13 atoms): 2 s on 4 vCPUs (AMD EPYC).", "phonopy, phonon dispersion from given force constants (13 atoms): 2 s on 4 vCPUs (AMD EPYC).", "Together these used 11 vCPU-hours."]}}